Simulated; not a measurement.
{"formula": "YTiO3", "space_group": "Pnma", "property": "relaxed structure and ground state", "method": {"name": "RPBE", "program": "dft", "in_general": "The crystal is relaxed with density functional theory in a plane-wave PAW code, using RPBE, a GGA functional, with spin. DFT starts from a learned potential's guess (PET-MAD or PET-OMat) where that lies near the starting structure, and from the starting structure too where the guess goes far. A few collinear magnetic orders are tried wherever a moment survives, and the relaxation keeps the starting symmetry unless such an order lowers it. All this is at 0 K, for perfectly ordered crystals, without zero-point energy, spin–orbit coupling, a Hubbard U or long-range dispersion forces.", "caveats": ["The ground state's runs didn't search the filling of the open d or f shell, so a state of lower energy, perhaps with a gap, may have been missed."]}, "structure": {"cell": {"a": 5.742, "b": 7.76, "c": 5.377}, "sites": [["Y", "4c", 0.0709, 0.25, 0.4775], ["Ti", "4a", 0, 0, 0], ["O", "4c", 0.453, 0.25, 0.6228], ["O", "8d", 0.1971, 0.5589, 0.6912]], "relaxed_in": "RPBE", "starting_structure": "a measured one from the Crystallography Open Database", "before_relaxation": {"space_group": "Pnma", "cell": {"a": 5.689, "b": 7.609, "c": 5.335}, "sites": [["Y", "4c", 0.0734, 0.25, 0.4789], ["Ti", "4a", 0, 0, 0], ["O", "4c", 0.4575, 0.25, 0.6209], ["O", "8d", 0.1906, 0.5582, 0.6903]]}}, "values": {"volume_Å3_per_atom": 11.98, "density_g_per_cm3": 5.12, "formation_energy_eV_per_atom": -3.014, "band_gap_eV": 0.0, "magnetic_order": "ferromagnetic", "net_spin_moment_μB_per_formula_unit": 1.0, "largest_atomic_spin_moment_μB": 0.65}, "measured": ["Measured at 293 K: a = 5.689 Å, b = 7.609 Å and c = 5.335 Å (Hester et al., Acta Crystallographica B, 1997; COD 2101923). The relaxed volume is 3.7% larger. In the measured cell, the relaxed fractional coordinates put every atom within 0.04 Å of its measured place."], "notes_on_the_results": {"notes": ["Relaxed YTiO₃: space group Pnma, 20 atoms in the primitive cell, 11.98 Å³ per atom, 5.12 g/cm³", "Neighbours: Y has 8 O at 2.25 to 2.76 Å [1 more O at 3.30 Å]. Ti has 6 O (2 at 2.06 and 4 at 2.07 Å) [TiO₆ octahedron, angles 87 to 93°]. O1 has 2 Ti at 2.07 Å and 2 Y at 2.25 and 2.33 Å. O2 has 2 Ti at 2.06 and 2.07 Å (144° apart) and 3 Y (1 at 2.32, 1 at 2.52 and 1 at 2.76 Å). The shortest Y–Ti distance is 3.14 Å, Y–Y 3.77 Å and Ti–Ti 3.88 Å.", "Formation energy: −3.014 eV per atom, from hcp Y (space group P6_3/mmc), hcp Ti (space group P6_3/mmc) and O₂ molecules.", "Magnetism: ferromagnetic, with a net moment of 1.00 μB per formula unit (μ₀M = 0.195 T). The pairs that O bridges at over 140° are Ti–O–Ti at 3.93 Å (144°). The moments within atomic spheres, whose radii are about 0.4 of each atom's shortest bond and so grow with it, are Ti 0.65 μB.", "This is the lowest state found from 18 collinear starts. On the structure relaxed from parallel spins, rougher runs with fewer k-points give the states these energies in meV per Ti, by the share of Ti–Ti pairs that are opposed: parallel, 0; half at 3.88 Å, none at 3.93 Å and none at 5.38 Å, +7.3; none at 3.88 Å, 1/4 at 3.93 Å and half at 5.38 Å, +17.7; all at 3.88 Å, none at 3.93 Å and none at 5.38 Å, +18.2; half at 3.88 Å, all at 3.93 Å and none at 5.38 Å (0.4 μB on Ti), +77. With each relaxed and with the full k-points, the best other state of short period lies 16.9 meV per Ti higher. An order that turns over less often, as with two layers up and two down, or unevenly, as with one spin in four, lies closer to parallel spins, at +7.0 meV per Ti with the full k-points, but isn't counted as the best other state. The list leaves out further states, from +32 up.", "Band gap (RPBE): none, as the valence and conduction bands overlap, by at least 0.31 eV. The density of states at the Fermi level, averaged over about 0.1 eV, is 0.28 per eV per atom. Its spin polarisation is 100%, in favour of the majority spin. It is a half-metal: the minority spin has a gap of 3.96 eV, with the Fermi level 3.67 eV above the gap's lower edge."]}, "run_times": {"this_calculation": ["RPBE single point, 15 runs: from 4 s (20 atoms, 72 k-points, light settings) to 72 s (40 atoms, 36 k-points, spin-polarised, light settings) on 4 vCPUs (AMD EPYC), summing to 6.0 min.", "RPBE single point, 12 runs (spin-polarised): from 9 s (40 atoms, 36 k-points, light settings) to 60 s (40 atoms, 196 k-points) on 16 vCPUs, summing to 5.0 min.", "RPBE relaxation, 4 runs (spin-polarised): from 38 s (20 atoms, 180 k-points, 5 steps) to 6.0 min (40 atoms, 96 k-points, 10 steps) on 16 vCPUs, summing to 10 min.", "RPBE single point with band energies, 3 runs (20 atoms, 392 k-points, spin-polarised): from 17 s (bands at 10 k-points) to 81 s (bands at 180 k-points) on 16 vCPUs, summing to 2.1 min.", "Together these used 5.0 vCPU-hours."]}}